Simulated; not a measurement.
{"fragment": "CHCNCH", "formula": "C3H2N", "face": "CoAl(110)", "about": "Part of a network of reactions for the thermal atomic layer deposition of CoAl on itself. The slab was cut from the crystal at rev-vdW-DF2's lattice (a = 2.839 Å), and is 6.2 Å thick, with its lowest 50% of atoms held and Al and Co outermost. It's the face that NiAl and RhAl have lowest in rev-vdW-DF2, and its surface energy is 5% above that of CoAl's own lowest, (210), at the middle of the film's range of chemical potentials. In rev-vdW-DF2's tests of this slab with Cl, CO and an adatom, a finer k-mesh than the energies' moved an energy of adsorption by up to 0.02 eV (0.8%), a wider cell (where the site was the same) by 0.006 eV (0.3%), and more held layers by 0.04 eV (1.9%), where the percentages are of those energies' mean size. The clean slab has no moment in rev-vdW-DF2, but r²SCAN+rVV10 has a magnetic state that is 41 meV an atom lower, which isn't used.", "method": "Plane-wave PAW DFT. rev-vdW-DF2 made the structures and vibrations, from starts that learned potentials proposed, and r²SCAN+rVV10, optB88-vdW and RPBE are single points on those structures. optB88-vdW is close kin to rev-vdW-DF2, so their agreement shows little, and RPBE has no dispersion, so it binds large fragments too weakly. A star marks what is adsorbed. Each fragment is alone in its cell on a clean face, where a film that grows is crowded and rough. Energies are electronic, with no zero-point energy unless they say so. The slab is Al32Co32, with its lowest 32 atoms held, in a cell of 0.91 nm² by 22.5 Å, with a dipole correction. Its k-mesh is 2×2 shifted for structures and 3×3 shifted for energies, which are extrapolated from a Gaussian smearing of 0.2 eV. Each energy had a search for lower electronic states. rev-vdW-DF2's also tested for a magnet, and the other methods have spin only where it found one. Free molecules and solids were relaxed in rev-vdW-DF2 too, in cells and meshes of their own, and each method has one cutoff for them and the slab. Atoms count as bonded within 1.22 times the sum of their covalent radii plus 0.1 Å, and hollows of different stacking aren't told apart. Wavenumbers are with the slab held still, so by the reduced mass the stretch of a bond to one of its atoms is too low, by up to about half where that atom is much the lighter.", "search": "The learned potential PET-MAD relaxed 112 starts, which were made by docking it at random sites. It then tried 64 changes to the lowest. Another learned potential relaxed 144 more starts. DFT relaxed 3 of the proposed structures.", "known_errors": ["Against 9 binding energies of H, O and small molecules on Ru, Rh and Ir, derived from measurements, the mean absolute error was 0.33 eV (29% of the mean size) in rev-vdW-DF2, 0.49 (43%) in r²SCAN+rVV10, 0.33 (29%) in optB88-vdW and 0.29 (25%) in RPBE. In rev-vdW-DF2, all of them were too strong. RPBE's error is mostly that of NH₃ and two alkanes, which it binds too weakly or not at all. In rev-vdW-DF2, 7 differences between them of over 0.2 eV (0.61 on average) were 25% off, and 100% had the right sign. So rev-vdW-DF2 missed our pass mark (0.2 eV and 25%, with differences under 50% off and 85% right in sign). Trends between faces are barely tested. No measured case had a halogen, a precursor or a large ligand, or was on Mo or a compound.", "A random 75 early fragments were searched again, about three times as hard and from another seed. In rev-vdW-DF2 that found a state over 0.1 eV lower (3% of a mean formation energy) in 6 of them, by at most 0.8 eV. The larger ones among them had had about 50 to 65 starts on PET-MAD, where later ones have 112."], "first_starts_that_became_something_else_on_PET-MAD": {"CHCNC* + H*": 2, "cyclo[CCHCHN]*": 1}, "formation_energy_eV": {"reaction": "3 CH4(g) + NH3(g) → CHCNCH* + 6.5 H2(g)", "rev-vdW-DF2": 4.05, "r²SCAN+rVV10": 4.37, "optB88-vdW": 4.11, "RPBE": 5.35, "range": "1.30 eV, 29% of their mean size (0.32 eV without RPBE)", "signs": "agree"}, "in_rev-vdW-DF2": {"bonded": "C to 1 Al and 2 Co (×2); N to 1 Al; C to 1 Al and 1 Co", "bonds_to_the_slab_Å": {"C1–Co(s)": [2.02, 2.1], "C1–Al(s)": [2.14], "C3–Co(s)": [1.93, 2.23], "C3–Al(s)": [2.07], "N4–Al(s)": [2.44], "C5–Co(s)": [1.94], "C5–Al(s)": [2.32]}, "own_bonds_Å": {"C1–H2": 1.1, "C1–C3": 1.38, "C3–N4": 1.38, "N4–C5": 1.32, "C5–H6": 1.1}, "bader_charge_e": -1.64, "bader_charges_e": {"C1": -0.65, "H2": 0.09, "C3": -0.2, "N4": -1.08, "C5": 0.14, "H6": 0.07}, "work_function_eV": {"clean": 5.0, "with_it": 4.84}, "d_band_centre_of_the_bonded_atoms_when_clean_eV": -0.72, "largest_move_of_a_slab_atom_Å": 0.3, "wavenumbers_cm-1": "114 226 276 297 347 425 455 533 606 748 760 864 995 1168 1312 1427 2963 3005", "poses_and_their_eV_above_it_on_the_structures_mesh": [["C to 1 Al and 2 Co (×2); N to 1 Al; C to 1 Al and 1 Co", 0.0], ["C to 2 Al and 1 Co (×2); N to 1 Co; C to 1 Al and 2 Co", 0.56], ["C to 2 Al and 1 Co (×2); C to 1 Co", 0.6]], "structure_Å": "C1 0.00 0.00 1.40; H2 -0.46 0.32 2.34; C3 0.90 -1.04 1.29; N4 1.67 -1.83 2.11; C5 2.38 -2.85 1.63; H6 2.93 -3.39 2.41; Al(s) -1.29 0.94 -0.02; Co(s) -0.34 -1.37 -0.15; Co(s) 1.20 0.72 -0.06; Al(s) 2.23 -1.47 -0.24; Co(s) 2.87 -3.72 -0.03"}, "run_times": ["a search for a fragment's poses with the learned potential PET-MAD (70 atoms): 686 s on 16 vCPUs (Intel Xeon).", "relaxations with a learned potential, and not DFT (70 atoms): 13 s on one shared H100.", "rev-vdW-DF2 relaxation of a slab, 4 runs (64 to 70 atoms): 17 to 152 s each on 16 vCPUs (AMD EPYC, Intel Xeon).", "rev-vdW-DF2 single point on a slab, with a search for lower electronic states, 3 runs (64 to 70 atoms): 11 to 367 s each on 16 vCPUs (AMD EPYC).", "r²SCAN+rVV10 single point on a slab, with a search for lower electronic states, 2 runs (64 to 70 atoms): 62 to 83 s each on 16 vCPUs (AMD EPYC).", "optB88-vdW single point on a slab, with a search for lower electronic states, 2 runs (64 to 70 atoms): 23 to 27 s each on 16 vCPUs (AMD EPYC).", "RPBE single point on a slab, with a search for lower electronic states, 2 runs (64 to 70 atoms): 15 to 32 s each on 16 vCPUs (AMD EPYC).", "rev-vdW-DF2 force constants of an adsorbate by finite differences in the DFT code (70 atoms): 1,683 s on 16 vCPUs (Intel Xeon)."]}